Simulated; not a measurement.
{"formula": "CdV2(P2O7)2", "space_group": "P-1", "property": "Bader charges", "method": {"name": "r²SCAN+U (U = 1 eV on V), with Bader's analysis of the density", "program": "our DFT code", "known_error": "In our tests on over 100 crystals, our DFT code's and VASP's mean charges of an element differed by 0.01 e in the median, and by about 0.3 e at most, in perchlorates, where our DFT code's match a calculation with all the electrons."}, "notes": ["Sites are numbered by element in the order of the structure's list, and are given only where an element's atoms differ by 0.05 e or more.", "A Bader charge is not an oxidation state: in a salt it's usually smaller, and in an alloy it also counts how the atoms share the space.", "Our own script averages the atoms' charges, and gives any maximum of the density on a bond between two like atoms of a non-metal or metalloid to those atoms.", "The remaining notes are on the crystal's structure and ground state.", "In our tests on oxides, the gap in r²SCAN with a U missed measured ones by 0.5 eV on average, and was about as often too wide as too narrow.", "r²SCAN+U can choose the wrong magnetic order, or give one to a crystal that really has none."], "caution": "The crystal's structure or ground state is in some doubt; see the notes after the results.", "structure": {"cell": {"a": 4.794, "b": 7.005, "c": 7.794, "alpha": 89.22, "beta": 87.81, "gamma": 73.06}, "sites": [["Cd", "1a", 0, 0, 0], ["V", "1b", 0, 0, 0.5], ["V", "1e", 0.5, 0.5, 0], ["P", "2i", 0.0323, 0.3847, 0.248], ["P", "2i", 0.3864, 0.2088, 0.7211], ["O", "2i", 0.076, 0.2224, 0.3786], ["O", "2i", 0.105, 0.6681, 0.9149], ["O", "2i", 0.1805, 0.0764, 0.7321], ["O", "2i", 0.1991, 0.4284, 0.6691], ["O", "2i", 0.3093, 0.4405, 0.2082], ["O", "2i", 0.3876, 0.8437, 0.4215], ["O", "2i", 0.492, 0.7768, 0.1011]], "relaxed_in": "r²SCAN+U (U = 1 eV on V)", "starting_structure": "a measured one from the Crystallography Open Database"}, "values": {"mean_charges_e": {"Cd": 1.46, "V": 2.07, "P": 3.9, "O": -1.51}, "charges_of_unlike_sites_e": {"O1": -1.51, "O2": -1.49, "O3": -1.5, "O4": -1.61, "O5": -1.48, "O6": -1.49, "O7": -1.51}, "mean_basin_volumes_Å3": {"Cd": 16.0, "V": 8.0, "P": 2.8, "O": 14.8}}, "ground_state": {"method": "r²SCAN+U", "program": "our DFT code", "energy_above_hull_meV_per_atom": 0, "magnetic_order": "ferromagnetic", "kind_of_order_is_decided_in_this_method": false}, "notes_on_the_results": {"notes": ["The remaining notes are on the crystal's structure and ground state.", "The magnetic order is undecided, since the lowest states are too close to rank with confidence.", "The gap depends on the order: in r²SCAN+U and on the same k-points, another state, with opposed spins and no net moment, has a gap that is 0.17 eV wider."]}, "run_times": {"this_property": ["Our DFT code, r²SCAN+U single point with Bader charges (21 atoms, 192 k-points, spin-polarised): 79 s on 16 vCPUs (AMD EPYC)."]}}